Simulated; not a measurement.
{"material": "CaPt5", "structure_type": "space group P6/mmm", "space_group": "P6/mmm (191)", "method": "Plane-wave PAW DFT, on a perfect, fully ordered crystal. r²SCAN, PBEsol and RPBE each relaxed it at 0 K within its space group, and searched its primitive cell for a lower electronic or magnetic state. Each keeps its own lattice. The main method is r²SCAN, whose lattice and moments any further method takes, with no such search. Spin–orbit coupling is left out unless it's named. The linearised Boltzmann equation was solved with harmonic phonons and their couplings from density-functional perturbation theory. It leaves out thermal expansion, anharmonicity, defects, and scattering by other electrons or by spins. A mean resistivity is that of the mean conductivity. A mean free path is the Fermi surface's ρλ over the resistivity, unless it's weighted by the current.", "lab_check": "This method missed its lab check. At room temperature the main method differed from the measured phonon-limited resistivities of 10 compounds by a factor of 1.6 on average (7 too low). Studies of one compound can differ by 70%. It differed from 16 less certain values, most of which include defects' resistance, by a factor of 1.9 on average (15 too low).", "conventional_cell_by_method": {"r²SCAN": {"a_A": 5.3513, "c_A": 4.3885}, "PBEsol": {"a_A": 5.3171, "c_A": 4.3698}, "RPBE": {"a_A": 5.4317, "c_A": 4.4513}}, "primitive_cell_in_r²SCAN": {"vectors_A": [[5.3513, 0.0, 0.0], [-2.6756, 4.6343, 0.0], [0.0, 0.0, 4.3885]], "fractional_sites": [["Ca", 0.0, 0.0, 0.0], ["Pt", 0.3333, 0.6667, 0.0], ["Pt", 0.6667, 0.3333, 0.0], ["Pt", 0.5, 0.0, 0.5], ["Pt", 0.0, 0.5, 0.5], ["Pt", 0.5, 0.5, 0.5]]}, "by_method": {"r²SCAN": {"resistivity_uohm_cm": {"295 K": {"along a": 20.6, "along c": 13.4, "mean": 17.5}, "373 K": {"along a": 26.4, "along c": 17.4, "mean": 22.5}, "673 K": {"along a": 48.9, "along c": 33.2, "mean": 42.2}}, "at_295_K": {"mean_free_path_nm": {"along a": 6.96, "along c": 6.35}, "current_weighted_mean_free_path_nm": {"along a": 7.76, "along c": 7.02}}, "on_the_0_K_Fermi_surface": {"electron_phonon_coupling": 0.376, "transport_coupling": {"along a": 0.416, "along c": 0.401}, "log_mean_phonon_meV": 9.78, "squared_plasma_energy_eV2": {"along a": 22.3, "along c": 33.6}}}, "PBEsol": {"resistivity_uohm_cm": {"295 K": {"along a": 19.6, "along c": 12.4, "mean": 16.4}, "373 K": {"along a": 25.0, "along c": 16.0, "mean": 21.0}, "673 K": {"along a": 46.7, "along c": 30.5, "mean": 39.7}}, "at_295_K": {"mean_free_path_nm": {"along a": 7.16, "along c": 6.82}, "current_weighted_mean_free_path_nm": {"along a": 7.97, "along c": 7.52}}, "on_the_0_K_Fermi_surface": {"electron_phonon_coupling": 0.347, "transport_coupling": {"along a": 0.389, "along c": 0.363}, "log_mean_phonon_meV": 10.1, "squared_plasma_energy_eV2": {"along a": 21.9, "along c": 33.0}}}, "RPBE": {"resistivity_uohm_cm": {"295 K": {"along a": 22.2, "along c": 14.7, "mean": 19.0}, "373 K": {"along a": 28.4, "along c": 19.0, "mean": 24.4}, "673 K": {"along a": 52.8, "along c": 36.5, "mean": 46.0}}, "at_295_K": {"mean_free_path_nm": {"along a": 6.55, "along c": 5.88}, "current_weighted_mean_free_path_nm": {"along a": 7.3, "along c": 6.56}}, "on_the_0_K_Fermi_surface": {"electron_phonon_coupling": 0.359, "transport_coupling": {"along a": 0.397, "along c": 0.385}, "log_mean_phonon_meV": 9.43, "squared_plasma_energy_eV2": {"along a": 19.9, "along c": 29.7}}}, "r²SCAN with spin–orbit coupling": {"resistivity_uohm_cm": {"295 K": {"along a": 27.7, "along c": 18.5, "mean": 23.7}, "373 K": {"along a": 35.7, "along c": 24.1, "mean": 30.8}, "673 K": {"along a": 68.2, "along c": 47.6, "mean": 59.6}}, "at_295_K": {"mean_free_path_nm": {"along a": 5.96, "along c": 5.8}, "current_weighted_mean_free_path_nm": {"along a": 6.67, "along c": 6.22}}, "on_the_0_K_Fermi_surface": {"electron_phonon_coupling": 0.376, "transport_coupling": {"along a": 0.423, "along c": 0.382}, "log_mean_phonon_meV": 8.64, "squared_plasma_energy_eV2": {"along a": 17.0, "along c": 24.1}}}}, "mean_resistivity_at_295_K": {"range_across_methods_as_percent_of_their_mean": 38.0, "over_copper's_in_the_same_functional": {"r²SCAN": 10.5, "PBEsol": 10.1, "RPBE": 10.2, "r²SCAN with spin–orbit coupling": 14.3}}, "convergence_in_r²SCAN_at_295_K": {"meshes": {"electrons": [12, 12, 12], "phonons": [3, 3, 3], "scattering": [12, 12, 12]}, "compared_with": "only a scattering mesh of half the divisions", "largest_change_of_the_resistivity_along_an_axis_percent": 0.4}, "run_times": ["r²SCAN relaxation of the crystal, with a search for lower electronic states, in the DFT code (6 atoms): 47 s on 32 vCPUs (AMD EPYC).", "PBEsol relaxation of the crystal, with a search for lower electronic states, in the DFT code (6 atoms): 53 s on 32 vCPUs (Intel Xeon).", "RPBE relaxation of the crystal, with a search for lower electronic states, in the DFT code (6 atoms): 54 s on 32 vCPUs (AMD EPYC 9755).", "r²SCAN phonons and phonon-limited resistivity, in the DFT code, 2 runs (6 atoms): 686 to 1,371 s each on 32 vCPUs (AMD EPYC, AMD EPYC 9755).", "PBEsol phonons and phonon-limited resistivity, in the DFT code, 2 runs (6 atoms): 475 to 770 s each on 32 vCPUs (Intel Xeon).", "RPBE phonons and phonon-limited resistivity, in the DFT code, 2 runs (6 atoms): 425 to 427 s each on 32 vCPUs (AMD EPYC).", "r²SCAN with spin–orbit coupling phonons and phonon-limited resistivity, in the DFT code, 2 runs (6 atoms): 2,937 to 3,878 s each on 32 vCPUs (AMD EPYC)."]}